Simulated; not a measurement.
{"formula": "Sr3Al3NbSi2O14", "space_group": "P321", "property": "quasiparticle band gap", "method": {"name": "G₀W₀ from r²SCAN, without phonons or spin–orbit coupling, but for the values that name the coupling", "program": "dft", "known_error": "In our tests on 47 oxides of early transition metals, G₀W₀ from r²SCAN was nearly always too wide: by 0.3 eV on average against ten band gaps, and by 1.2 against 37 edges of absorption. With Ti, V or Cr that is probably partly because our basis is incomplete."}, "notes": ["For the gap with spin–orbit coupling, each band edge is moved as the coupling moves it in r²SCAN.", "Excitons absorb light below this gap: by some tens of meV in a covalent semiconductor, by up to several tenths of an eV in an oxide, and by 1 to 4 eV where molecular ions or separate groups, such as NO₂⁻ or VO₄³⁻, hold them.", "The DFT code gives the quasiparticle levels, and our own scripts extrapolate them in plane waves and k-points and interpolate them onto a denser mesh of k-points."], "caution": "Some of these results are doubtful; see the notes after them.", "structure": {"cell": {"a": 8.229, "c": 5.009}, "sites": [["Sr", "3e", 0.426, 0, 0], ["Al", "3f", 0.7421, 0, 0.5], ["Nb", "1a", 0, 0, 0], ["Si", "2d", "1/3", "2/3", 0.4708], ["O", "2d", "1/3", "2/3", 0.7897], ["O", "6g", 0.1026, 0.2231, 0.7632], ["O", "6g", 0.1649, 0.6938, 0.3412]], "relaxed_in": "r²SCAN", "starting_structure": "a calculated one from the Materials Cloud three-dimensional crystals database, as copied in the data set Massive Atomic Diversity"}, "values": {"band_gap_eV": 6.66, "gap_type": "indirect, but nearly direct", "valence_top_at": "M", "conduction_bottom_at": "Γ", "least_direct_gap_eV": 6.68, "least_direct_gap_at": "M", "numerical_error_eV": 0.07, "quasiparticle_weight_at_valence_top": 0.77, "quasiparticle_weight_at_conduction_bottom": 0.8, "gap_between_the_same_states_in_r²SCAN_eV": 4.52, "gap_between_the_same_states_with_bare_exchange_eV": 15.6, "band_gap_with_spin_orbit_eV": 6.65, "least_direct_gap_with_spin_orbit_eV": 6.67}, "ground_state": {"method": "r²SCAN", "program": "dft", "energy_above_hull_meV_per_atom": 0, "band_gap_eV": 4.52, "magnetic_order": "none"}, "notes_on_the_results": {"notes": ["Those differ slightly, which adds to the error of any difference between the runs, and can by itself fail a check.", "Other k-points, in another valley or along a flat band, lie so near an edge in energy that whether the gap is direct is too close to tell. Taken at face value, the valence band is about as high at K as at M, and the conduction band is 0.02 eV higher at M than at Γ.", "In r²SCAN the valence-band top is at K, where G₀W₀'s band is too near its own top to tell which is higher.", "On 18 k-points, with the screening and the empty bands cut off at 100 eV, G₀W₀'s gap is an unconverged 6.50 eV. Extrapolating the mesh, from 12 and 18 points, changes that by −0.04 eV. Extrapolating the basis, by runs with harder PAW files and cutoffs of up to 260 eV on a coarser mesh, and by a remainder that is fitted to higher cutoffs in small cells, changes it by +0.20 eV. The numerical error is about ±0.07 eV, mostly from the basis.", "Spin–orbit coupling changes r²SCAN's gap by under 0.02 eV."]}, "run_times": {"this_property": ["G₀W₀@r²SCAN quasiparticle energies with their ground state, 3 runs (23 atoms, 739 bands, 100 eV screening cutoff): from 22 s (2 k-points) to 2.9 min (18 k-points) on 4 vCPUs (Intel Xeon), summing to 4.8 min.", "G₀W₀@r²SCAN quasiparticle energies with their ground state, 2 runs (23 atoms, 2 k-points): 3.5 min (802 bands, 105 eV screening cutoff) and 11 min (1,498 bands, 165 eV screening cutoff) on 4 vCPUs (Intel Xeon).", "G₀W₀@r²SCAN quasiparticle energies with their ground state (23 atoms, 2 k-points, 2,881 bands, 260 eV screening cutoff): 15 min on 16 vCPUs (Intel Xeon).", "r²SCAN single point with band energies, 2 runs (23 atoms, 36 k-points): 21 s (bands at 1 k-point) and 22 s (bands at 6 k-points) on 4 vCPUs (Intel Xeon).", "r²SCAN+SOC single point with band energies (23 atoms, 36 k-points, with a search for the band edges over many further k-points): 53 s on 16 vCPUs (Intel Xeon).", "Together these used 5.5 vCPU-hours."]}}